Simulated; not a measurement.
{"formula": "BaSe2O5", "space_group": "P2_1/c", "property": "Bader charges", "method": {"name": "r²SCAN, with Bader's analysis of the density", "program": "our DFT code", "known_error": "In our tests on over 100 crystals, our DFT code's and VASP's mean charges of an element differed by 0.01 e in the median, and by about 0.3 e at most, in perchlorates, where our DFT code's match a calculation with all the electrons."}, "notes": ["Sites are numbered by element in the order of the structure's list, and are given only where an element's atoms differ by 0.05 e or more.", "A Bader charge is not an oxidation state: in a salt it's usually smaller, and in an alloy it also counts how the atoms share the space.", "Our own script averages the atoms' charges, and gives any maximum of the density on a bond between two like atoms of a non-metal or metalloid to those atoms.", "The remaining notes are on the crystal's structure and ground state.", "The gap in r²SCAN is typically 20 to 30% too narrow, by our tests."], "structure": {"cell": {"a": 4.577, "b": 11.756, "c": 9.786, "beta": 92.48}, "sites": [["Ba", "4e", 0.2434, 0.1692, 0.4619], ["Se", "4e", 0.1852, 0.6053, 0.7436], ["Se", "4e", 0.2688, 0.5808, 0.355], ["O", "4e", 0.1169, 0.0358, 0.1578], ["O", "4e", 0.1554, 0.1566, 0.7584], ["O", "4e", 0.2335, 0.6913, 0.4598], ["O", "4e", 0.2404, 0.5585, 0.9043], ["O", "4e", 0.2887, 0.6388, 0.2001]], "relaxed_in": "r²SCAN", "starting_structure": "a calculated one from the Materials Project"}, "values": {"mean_charges_e": {"Ba": 1.71, "Se": 2.03, "O": -1.15}, "charges_of_unlike_sites_e": {"O1": -1.07, "O2": -1.17, "O3": -1.17, "O4": -1.18, "O5": -1.17}, "mean_basin_volumes_Å3": {"Ba": 24.7, "Se": 14.6, "O": 15.5}}, "ground_state": {"method": "r²SCAN", "program": "our DFT code", "energy_above_hull_meV_per_atom": 0, "magnetic_order": "none"}, "run_times": {"this_property": ["Our DFT code, r²SCAN single point with Bader charges (32 atoms, 72 k-points): 18 s on 16 vCPUs (AMD EPYC)."]}}